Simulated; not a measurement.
{"material": "amorphous Si₅₀Mg₄₀Li₁₀ oxide", "nominal_atomic_percent": {"Li": 4.08, "Mg": 16.33, "O": 59.18, "Si": 20.41}, "how_its_cells_were_made": "The learned potential PET-MAD-S 1.6 cooled 6 melts of about 98 atoms (starting temperature 3900 to 4200 K) at 110 to 120 K/ps, with its pressure corrected to DFT's, to 45% of their starting temperature, and then to 300 K in a few ps. VASP, in r²SCAN+rVV10 without spin, then relaxed each glass's atoms and volume at 0 K. Springs kept the hot anions from pairing. So fast a quench leaves more disorder than a real glass has, and the composition may really crystallise or unmix.", "cells": 6, "density": {"method": "The volume that VASP's r²SCAN+rVV10 gave after the learned potential's quench.", "known_error": "It was 4% from the measured density (root mean square) in 45 oxide glasses and dense films.", "g_per_cm3": 2.61}, "thermal_conductivity": {"method": "Calculated by the harmonic theory of Allen and Feldman, in r²SCAN+rVV10 without spin, by our plane-wave PAW DFT code. That relaxed each cell's atoms again at its volume, to 0.003 eV/Å, and found its force constants by perturbation theory, at 500 eV and Γ. They were interpolated to 4×4×4 wavevectors, with the long-ranged forces of the Born charges. A mode's diffusivity sums its couplings to the others by the heat flux, and we gave that sum's delta function a Gaussian's standard deviation of 1.4 meV, which is four spacings of the lower half of the modes. The modes have Bose–Einstein statistics, and the structure is frozen at every temperature. Anharmonicity, the long free paths of sound waves, any electrons' heat and a film's interfaces are left out.", "known_error": "It usually reads low, and it failed its check on films. For about 55 bulk oxide glasses at room temperature, it gave a median 0.8 of the measured value, and 0.65 to 1.1 for eight in ten. About a quarter of those were measured as diffusivities, which we multiplied by our own heat capacities. For 19 oxide and nitride films the median was 0.8 too, but that range was 0.5 to 1.6, and it predicted the changes between one laboratory's films no better than assuming none. In–Zn and In–Ga–Zn oxides read 0.45 to 0.75, and no oxide of Hf or Zr could be checked. Other temperatures are nearly unchecked, and the cold values can be much lower still, as Si₃N₄'s was at 100 K.", "numerical_tests": "In tests on three to fourteen oxide cells each, other k-points, a higher cutoff or HSE06 moved the value at 300 K by under 2%. Twice the atoms moved Al₂O₃'s by 2%, and SiO₂'s by −1 ± 8%. VASP's force constants, with our own sum, agreed within 3% in two cells.", "cautions": ["Some of these results are doubtful; see the notes after them."], "at_300_k_w_per_m_k": 1.05, "its_standard_error_over_the_cells": 0.02, "by_cell_at_300_k_w_per_m_k": {"1": 1.1, "2": 1.06, "3": 1.02, "4": 1.08, "5": 0.962, "6": 1.08}, "thermal_diffusivity_at_300_k_mm2_per_s": 0.484, "by_temperature_w_per_m_k": {"100 K": 0.493, "150 K": 0.714, "200 K": 0.867, "250 K": 0.973, "300 K": 1.05, "400 K": 1.15, "500 K": 1.21, "600 K": 1.24}, "notes_on_the_results": {"cautions": ["In cells 2, 3, 4 and 5, some interpolated modes away from Γ are imaginary, and are left out."]}}, "minimum_thermal_conductivity": {"method": "Cahill and Pohl's formula, for comparison, with the speeds of sound from Voigt's averages of VASP's r²SCAN+rVV10 elastic constants. For those a learned potential proposed how the ions follow a strain.", "known_error": "For about 75 oxides and nitrides, the value at 300 K was a median 1.0 times the measured one, and 0.7 to 1.6 for eight in ten. Such cells' Young's moduli average about a fifth under the measured ones, so the speeds are probably a tenth low.", "longitudinal_and_transverse_speeds_km_per_s": [6.23, 3.5], "at_300_k_w_per_m_k": 1.2, "at_high_temperature_w_per_m_k": 1.4}, "thermodynamics": {"method": "Our harmonic sums over the same r²SCAN+rVV10 modes of our DFT code, at constant volume.", "known_error": "They weren't checked against measurements. They leave out anharmonicity, expansion, the glass transition and the configurational entropy.", "heat_capacity_j_per_g_k": {"100 K": 0.287, "150 K": 0.467, "200 K": 0.616, "250 K": 0.735, "300 K": 0.829, "400 K": 0.966, "500 K": 1.05, "600 K": 1.11}, "vibrational_entropy_at_300_k_j_per_k_and_mole_of_atoms": 15.0, "zero_point_energy_mev_per_atom": 91.7}, "vibrations": {"method": "Our sums over the same harmonic r²SCAN+rVV10 modes and Allen–Feldman diffusivities of our DFT code, with the cells pooled. A participation ratio is 1 where all atoms share a mode's energy equally.", "known_error": "They weren't checked against measurements. In four cells of various glasses, VASP's wavenumbers agreed within about 5 cm⁻¹ (root mean square). So small a cell describes the lowest band poorly, and overstates a localised mode's participation ratio.", "columns": ["per cent of the modes", "their mean diffusivity in mm²/s", "per cent of the conductivity at 300 K", "their mean participation ratio at Γ", "per cent of the infrared intensity at Γ, by the Born charges of every cell"], "by_wavenumber_per_cm": {"0 to 100": [4.6, 0.962, 14.1, 0.42, 0.6], "100 to 200": [13.1, 0.665, 26.6, 0.47, 1.9], "200 to 300": [14.7, 0.554, 23.1, 0.45, 4.6], "300 to 400": [14.1, 0.451, 16.2, 0.46, 7.9], "400 to 500": [13.1, 0.363, 10.5, 0.47, 11.6], "500 to 600": [10.6, 0.287, 5.7, 0.39, 10.6], "600 to 700": [5.2, 0.161, 1.3, 0.24, 4.2], "700 to 800": [4.3, 0.091, 0.5, 0.18, 3.8], "800 to 900": [2.8, 0.051, 0.1, 0.08, 7.3], "900 to 1000": [7.6, 0.153, 0.8, 0.17, 25.0], "1000 to 1100": [7.0, 0.222, 0.8, 0.19, 16.1], "1100 to 1200": [2.9, 0.236, 0.3, 0.11, 6.3]}}, "dielectric_response": {"method": "Perturbation theory in r²SCAN+rVV10 by our DFT code, on a shifted 2×2×2 mesh, with the ions' part from the harmonic modes at Γ. One soft mode can dominate that part in a cell, so these are medians over every cell.", "known_error": "These weren't themselves checked against measurements. In 356 oxide cells both constants were a median 2% above those of a method in VASP, whose static constant erred by about 25% against measured oxides. That one was 1.6 to 1.8 times too high for five of nine films with much La or Zr, and only 0.4 to 0.6 of the four highest measured constants, those of Nb₂O₅, SrTa₂O₆, LaLuO₃ and a bismuth borate.", "electronic_dielectric_constant": 2.46, "static_dielectric_constant": 7.24, "mean_born_charges_e": {"Li": 1.06, "Mg": 2.01, "O": -1.68, "Si": 3.03}}, "run_times": ["r²SCAN+rVV10 relaxation, perturbation theory with a field and Allen–Feldman sums in our DFT code, 6 runs (98 atoms): 365 to 468 s each on 16 vCPUs (AMD EPYC)."]}